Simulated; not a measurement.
{"material": "In(101) on ZrO₂-ended BaZrO₃(001) (cubic perovskite structure)", "family": "metal films on oxides and halides", "design": {"metal": "In(101)", "substrate": "BaZrO3(001):ZrO2"}, "interface": "In(101) on ZrO₂-ended BaZrO₃(001) (cubic perovskite structure)", "metal_structure": "body-centred tetragonal", "model": "A clean film on a clean face, at 0 K. It is strained to a common cell with at least six of its atoms to a layer, and never to a smaller one or a multiple of that, even where the two lattices match, so it usually meets the face at many different sites. The work of adhesion is the work to part them, or twice the metal's surface energy if that is less. The contact angle follows from it by the Young–Dupré equation.", "method": "r²SCAN+rVV10 with PAW at 450 eV, in the DFT code. The learned potential PET-MAD searched for the face's reconstruction and the film's placing, and DFT relaxed the lowest that it found, with the ceramic's lower half held and the film's outer layers rigid. There is no dipole correction. Each material's crystal and surface energy, and an insulator's band edges, were calculated once beforehand, and aren't among this design's timed runs.", "check_against_measurements": {"summary": "The work of adhesion was compared with published wetting, mostly read at second hand (Harding 1970, Ogino 1973, Li 1992, Gladkikh 2015, and others). Nearly all is of liquid drops, whose works were divided by 0.78, the median ratio of the liquids' measured tensions to the calculated surface energies. On 46 pairs, changes were 0.73 J/m² off, against 0.84 for predicting none, but changes of substrate alone were no better than predicting none, and Fe, Co and Ni on silica came out about 1 J/m² too low. So the least change is supported only for a change of metal. A single contact angle, fitted to all pairs, does better, at 0.60. Pairs that reacted in the laboratory were left out, though some are allowed here, such as Ti on MgO. The angle was not scored, and the height and the barrier are unchecked. Three pairs that were found later, on Y₂O₃ and BaTiO₃, were missed by 0.4 to 0.6 J/m², and leave those figures nearly as they are. Only 16 of the listed crystals were compared, so the rest are unchecked, as are films of Sb, Bi and compounds.", "properties": {"work of adhesion": {"bar": "missed, with an error in a change of 0.73 J/m² where at most 0.45 was allowed, and 73% of signs right where 80% were needed", "least_change_taken_as_resolved": "0.8 J/m²"}}, "failed": {"a work of adhesion's change between two substrates": "an error in a change of 0.68 J/m², against a bar of 0.45 and 0.60 for predicting no change"}}, "work_of_adhesion_J_per_m2": 0.64, "work_to_part_J_per_m2": 0.64, "work_to_part_before_sides_relax_J_per_m2": 0.8, "work_to_part_by_PET_MAD_J_per_m2": 0.39, "given_back_as_sides_relax_J_per_m2": {"film": 0.08, "ceramic": 0.08}, "contact_angle_degrees": 76, "metal_surface_energy_J_per_m2": 0.52, "ceramic_surface_energy_mean_of_both_faces_J_per_m2": 1.36, "first_layer_above_highest_ceramic_atom_angstrom": 2.68, "first_layer_to_nearest_ceramic_atom": {"In–Ba": {"least_angstrom": 4.87, "mean_angstrom": 5.06, "film_atoms": 13, "film_atoms_near_the_least": 11, "near_means_within_angstrom": 0.35}, "In–O": {"least_angstrom": 2.47, "mean_angstrom": 2.91, "film_atoms": 13, "film_atoms_near_the_least": 6, "near_means_within_angstrom": 0.35}, "In–Zr": {"least_angstrom": 3.34, "mean_angstrom": 3.43, "film_atoms": 13, "film_atoms_near_the_least": 13, "near_means_within_angstrom": 0.35}}, "in_the_top_angstrom_of_a_cell_of_the_bare_face": "2 O and 1 Zr", "area_angstrom2": 123.1, "film_principal_strains": [0.0077, -0.0109], "angle_as_laid_between_film_shortest_in_plane_bond_and_face_shortest_repeat_degrees": 45.0, "k_mesh": [4, 2, 1], "electron_barrier_with_HSE06_edges_eV": 1.31, "ceramic_HSE06_gap_on_its_mesh_eV": 4.71, "barrier_range_over_the_middle_atoms_eV": 0.54, "barrier_definition": "The bulk's HSE06 conduction edge, lined up on the electrostatic potential at the slab's middle atoms, less the slab's r²SCAN+rVV10 Fermi level. The range is the span of those atoms' line-ups. That span is between single sites of a thin, relaxed slab, and isn't the mean's error. In 173 test designs the innermost atoms alone moved the mean by at most about 0.25 eV.", "bulk_HSE06_and_r2SCAN_edges_seconds_on_16_CPUs": 10, "structure_relaxed_by_PET_MAD": {"cell_angstrom": [[4.193, 4.193, 0.0], [-16.773, 12.58, 0.0], [0.0, 0.0, 28.248]], "elements": ["Ba", "Ba", "Ba", "Ba", "Ba", "Ba", "Ba", "O", "O", "O", "O", "O", "O", "O", "Zr", "Zr", "Zr", "Zr", "Zr", "Zr", "Zr", "O", "O", "O", "O", "O", "O", "O", "O", "O", "O", "O", "O", "O", "O", "Ba", "Ba", "Ba", "Ba", "Ba", "Ba", "Ba", "O", "O", "O", "O", "O", "O", "O", "Zr", "Zr", "Zr", "Zr", "Zr", "Zr", "Zr", "O", "O", "O", "O", "O", "O", "O", "O", "O", "O", "O", "O", "O", "O", "In", "In", "In", "In", "In", "In", "In", "In", "In", "In", "In", "In", "In", "In", "In", "In", "In", "In", "In", "In", "In", "In", "In", "In", "In", "In", "In", "In", "In", "In", "In", "In", "In", "In", "In", "In", "In", "In", "In", "In", "In", "In", "In", "In", "In", "In", "In", "In", "In", "In", "In", "In"], "positions_angstrom": [[-12.581, 12.576, 5.616], [-8.388, 8.383, 5.616], [-8.388, 12.576, 5.616], [-4.195, 4.19, 5.616], [-4.195, 8.383, 5.616], [-12.581, 16.77, 5.616], [-0.001, 4.19, 5.616], [-10.482, 14.68, 5.5], [-6.288, 10.487, 5.5], [-10.482, 10.487, 5.5], [-2.095, 6.294, 5.5], [-6.288, 6.294, 5.5], [2.098, 2.1, 5.5], [-2.095, 2.1, 5.5], [-10.483, 14.676, 7.541], [-6.29, 10.483, 7.541], [-10.483, 10.483, 7.541], [-2.097, 6.29, 7.541], [-6.29, 6.29, 7.541], [2.097, 2.097, 7.541], [-2.097, 2.097, 7.541], [-12.58, 14.676, 7.541], [-8.387, 10.483, 7.541], [-12.58, 10.483, 7.541], [-4.193, 6.29, 7.541], [-8.387, 6.29, 7.541], [0.0, 2.097, 7.541], [-0.0, 6.29, 7.541], [-10.483, 12.58, 7.541], [-6.29, 8.387, 7.541], [-10.483, 8.387, 7.541], [-2.097, 4.193, 7.541], [-2.097, 8.387, 7.541], [-14.676, 12.58, 7.541], [2.097, 4.193, 7.541], [-12.569, 12.603, 9.738], [-8.378, 8.406, 9.758], [-8.406, 12.572, 9.744], [-4.204, 4.173, 9.746], [-4.182, 8.393, 9.761], [-0.01, -0.012, 9.739], [0.026, 4.204, 9.742], [-10.561, 14.603, 9.714], [-6.327, 10.429, 9.726], [-10.405, 10.554, 9.721], [-2.029, 6.364, 9.723], [-6.32, 6.272, 9.725], [2.171, 2.175, 9.721], [-2.17, 2.013, 9.718], [-10.469, 14.72, 11.719], [-6.27, 10.524, 11.735], [-10.538, 10.471, 11.725], [-2.118, 6.237, 11.728], [-6.269, 6.298, 11.736], [-14.695, 14.646, 11.731], [-2.048, 2.112, 11.722], [-12.577, 14.681, 11.847], [-8.391, 10.411, 11.832], [-12.583, 10.51, 11.566], [-4.192, 6.214, 11.602], [-4.189, 10.584, 11.71], [0.005, 2.089, 11.574], [0.005, 6.327, 11.844], [-10.455, 12.584, 11.843], [-6.184, 8.39, 11.777], [-10.548, 8.39, 11.591], [-2.061, 4.188, 11.569], [-2.181, 8.381, 11.829], [-14.675, 12.583, 11.575], [2.092, 4.191, 11.868], [-6.775, 12.837, 14.608], [-4.187, 14.443, 14.292], [-8.963, 15.444, 14.672], [-6.139, 16.794, 14.349], [-11.596, 17.926, 14.764], [-8.305, 18.934, 14.429], [-13.986, 20.475, 14.669], [-14.698, 16.813, 14.387], [-16.589, 22.615, 14.597], [-16.759, 19.056, 14.321], [-18.5, 25.138, 14.363], [-19.145, 20.974, 14.302], [-4.244, 10.881, 14.447], [-6.061, 11.943, 17.436], [-2.974, 13.074, 17.342], [-8.381, 14.178, 17.403], [-5.244, 15.264, 17.358], [-10.688, 16.457, 17.363], [-7.498, 17.488, 17.388], [-13.021, 18.806, 17.383], [-9.761, 19.715, 17.411], [-15.261, 21.146, 17.396], [-11.958, 21.999, 17.382], [-17.51, 23.432, 17.419], [-14.162, 24.258, 17.367], [-20.573, 22.306, 17.372], [-4.924, 13.266, 20.049], [-1.698, 14.234, 20.049], [-7.182, 15.524, 20.049], [-3.956, 16.492, 20.049], [-9.44, 17.782, 20.049], [-10.408, 14.556, 20.049], [-11.698, 20.04, 20.049], [-12.666, 16.814, 20.049], [-13.956, 22.298, 20.049], [-14.924, 19.072, 20.049], [-16.214, 24.556, 20.049], [-17.181, 21.33, 20.049], [-19.439, 23.588, 20.049], [-6.888, 13.56, 22.748], [-3.662, 14.528, 22.748], [-9.146, 15.818, 22.748], [-5.92, 16.786, 22.748], [-11.404, 18.076, 22.748], [-8.178, 19.044, 22.748], [-13.662, 20.334, 22.748], [-10.436, 21.302, 22.748], [-15.919, 22.592, 22.748], [-16.887, 19.366, 22.748], [-18.177, 24.85, 22.748], [-19.145, 21.624, 22.748], [-4.63, 11.302, 22.748]]}, "structure_relaxed_by_DFT": {"cell_angstrom": [[4.193, 4.193, 0.0], [-16.773, 12.58, 0.0], [0.0, 0.0, 28.248]], "elements": ["Ba", "Ba", "Ba", "Ba", "Ba", "Ba", "Ba", "O", "O", "O", "O", "O", "O", "O", "Zr", "Zr", "Zr", "Zr", "Zr", "Zr", "Zr", "O", "O", "O", "O", "O", "O", "O", "O", "O", "O", "O", "O", "O", "O", "Ba", "Ba", "Ba", "Ba", "Ba", "Ba", "Ba", "O", "O", "O", "O", "O", "O", "O", "Zr", "Zr", "Zr", "Zr", "Zr", "Zr", "Zr", "O", "O", "O", "O", "O", "O", "O", "O", "O", "O", "O", "O", "O", "O", "In", "In", "In", "In", "In", "In", "In", "In", "In", "In", "In", "In", "In", "In", "In", "In", "In", "In", "In", "In", "In", "In", "In", "In", "In", "In", "In", "In", "In", "In", "In", "In", "In", "In", "In", "In", "In", "In", "In", "In", "In", "In", "In", "In", "In", "In", "In", "In", "In", "In", "In", "In"], "positions_angstrom": [[-12.581, 12.576, 5.616], [-8.388, 8.383, 5.616], [-8.388, 12.576, 5.616], [-4.195, 4.19, 5.616], [-4.195, 8.383, 5.616], [-12.581, 16.77, 5.616], [-0.001, 4.19, 5.616], [-10.482, 14.68, 5.5], [-6.288, 10.487, 5.5], [-10.482, 10.487, 5.5], [-2.095, 6.294, 5.5], [-6.288, 6.294, 5.5], [2.098, 2.1, 5.5], [-2.095, 2.1, 5.5], [-10.483, 14.676, 7.541], [-6.29, 10.483, 7.541], [-10.483, 10.483, 7.541], [-2.097, 6.29, 7.541], [-6.29, 6.29, 7.541], [2.097, 2.097, 7.541], [-2.097, 2.097, 7.541], [-12.58, 14.676, 7.541], [-8.387, 10.483, 7.541], [-12.58, 10.483, 7.541], [-4.193, 6.29, 7.541], [-8.387, 6.29, 7.541], [0.0, 2.097, 7.541], [0.0, 6.29, 7.541], [-10.483, 12.58, 7.541], [-6.29, 8.387, 7.541], [-10.483, 8.387, 7.541], [-2.097, 4.193, 7.541], [-2.097, 8.387, 7.541], [-14.676, 12.58, 7.541], [2.097, 4.193, 7.541], [-12.569, 12.595, 9.744], [-8.379, 8.41, 9.766], [-8.416, 12.569, 9.761], [-4.208, 4.17, 9.761], [-4.188, 8.389, 9.77], [-0.007, -0.01, 9.745], [0.037, 4.2, 9.756], [-10.504, 14.599, 9.696], [-6.361, 10.428, 9.712], [-10.403, 10.557, 9.716], [-2.036, 6.374, 9.715], [-6.298, 6.258, 9.709], [2.113, 2.168, 9.699], [-2.176, 2.015, 9.708], [-10.493, 14.715, 11.695], [-6.262, 10.51, 11.706], [-10.539, 10.463, 11.709], [-2.12, 6.246, 11.706], [-6.287, 6.304, 11.706], [-14.661, 14.652, 11.704], [-2.037, 2.116, 11.698], [-12.579, 14.687, 11.638], [-8.391, 10.427, 11.856], [-12.584, 10.492, 11.579], [-4.2, 6.225, 11.612], [-4.196, 10.537, 11.621], [0.004, 2.094, 11.575], [-0.001, 6.339, 11.837], [-10.464, 12.582, 11.851], [-6.223, 8.382, 11.745], [-10.52, 8.383, 11.589], [-2.068, 4.191, 11.569], [-2.182, 8.382, 11.847], [-14.669, 12.581, 11.59], [2.094, 4.192, 11.839], [-6.943, 13.042, 14.684], [-4.127, 14.385, 14.312], [-9.01, 15.707, 14.705], [-6.029, 16.827, 14.341], [-11.55, 17.978, 14.754], [-8.18, 19.051, 14.694], [-13.753, 20.446, 14.723], [-14.675, 16.886, 14.401], [-16.432, 22.445, 14.638], [-16.734, 19.203, 14.312], [-18.364, 25.07, 14.452], [-19.25, 21.036, 14.335], [-4.353, 11.05, 14.632], [-6.116, 11.894, 17.367], [-2.984, 12.986, 17.317], [-8.394, 14.18, 17.349], [-5.218, 15.196, 17.297], [-10.692, 16.445, 17.343], [-7.441, 17.435, 17.35], [-13.045, 18.726, 17.356], [-9.799, 19.694, 17.363], [-15.294, 21.035, 17.363], [-12.002, 21.984, 17.301], [-17.566, 23.303, 17.35], [-14.237, 24.19, 17.306], [-20.642, 22.222, 17.352], [-4.904, 13.301, 19.904], [-1.678, 14.269, 19.904], [-7.162, 15.559, 19.904], [-3.936, 16.527, 19.904], [-9.42, 17.817, 19.904], [-10.387, 14.592, 19.904], [-11.678, 20.075, 19.904], [-12.645, 16.849, 19.904], [-13.935, 22.333, 19.904], [-14.903, 19.107, 19.904], [-16.193, 24.591, 19.904], [-17.161, 21.365, 19.904], [-19.419, 23.623, 19.904], [-6.867, 13.596, 22.603], [-3.642, 14.563, 22.603], [-9.125, 15.854, 22.603], [-5.9, 16.821, 22.603], [-11.383, 18.111, 22.603], [-8.158, 19.079, 22.603], [-13.641, 20.369, 22.603], [-10.416, 21.337, 22.603], [-15.899, 22.627, 22.603], [-16.867, 19.402, 22.603], [-18.157, 24.885, 22.603], [-19.125, 21.66, 22.603], [-4.609, 11.338, 22.603]]}, "run_times": ["search of a film's placings with PET-MAD (122 atoms): 69 s on 16 vCPUs (Intel Xeon).", "r²SCAN+rVV10 relaxation of a slab, 5 runs (52 to 122 atoms): 58 to 462 s each on 16 vCPUs (AMD EPYC).", "r²SCAN+rVV10 levels of a slab (122 atoms): 99 s on 16 vCPUs (AMD EPYC)."]}